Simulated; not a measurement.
{"formula": "PuRh2Si2", "space_group": "I4/mmm", "property": "electric field gradients and quadrupole couplings", "method": {"name": "r²SCAN", "program": "dft", "known_error": "In our tests on 74 crystals, none a known magnet or with a U, 83 quadrupole couplings lay typically 10% from the measured ones, but small ones can be far off, and in four salts with nearly degenerate d orbitals Fe's Mössbauer splittings were mostly 1.6 to 3 times too large."}, "notes": ["The gradients are for atoms at rest. Vzz is the tensor's principal value of largest size.", "Spin–orbit coupling is left out, which can move the gradients at and beside Pu. In our tests it moved some heavy elements' by next to nothing, and Bi's in Bi₂Se₃ by over half.", "The gradients are those of the magnetic state, whose order, uneven filling of the orbitals or slight distortion can give a site a gradient or an asymmetry that the structure's symmetry forbids. Where it makes a site's atoms differ, the largest is given.", "The remaining notes are on the crystal's structure and ground state.", "A partly filled 5f shell has several states in r²SCAN, and a calculation can end in one that is up to 0.1 eV per atom above the lowest, with another gap and another ranking of the magnetic orders. In our tests, r²SCAN's volumes for metals with moments on plutonium ran from 6% too small to 10% too large.", "The ground state's moments on plutonium are the spins alone, without the orbital moments that spin–orbit coupling brings. The real moments on plutonium, and their order, may be quite different, and in many such metals they vanish.", "DFT can miss strong correlation in the 5f bands of plutonium, so the real states at the Fermi level may be quite different.", "r²SCAN can give a metal moments that are too large, or that the real one lacks, and can choose the wrong order."], "caution": "Some of these results are doubtful; see the notes after them.", "structure": {"cell": {"a": 4.041, "c": 10.152}, "sites": [["Pu", "2a", 0, 0, 0], ["Rh", "4d", 0, 0.5, 0.25], ["Si", "4e", 0, 0, 0.3762]], "relaxed_in": "r²SCAN", "starting_structure": "a calculated one from the Materials Project"}, "values": {"sites": {"Pu": {"Vzz_1e21_V_per_m2": null}, "Rh": {"Vzz_1e21_V_per_m2": -1.3, "asymmetry": 0.0, "Vzz_axis": "along c"}, "Si": {"Vzz_1e21_V_per_m2": 1.1, "asymmetry": 0.0}}}, "ground_state": {"method": "r²SCAN", "program": "dft", "energy_above_hull_meV_per_atom": 0, "magnetic_order": "antiferromagnetic"}, "notes_on_the_results": {"notes": ["In 10²¹ V/m², Vzz comes out as −7.02 (asymmetry 0.00) at Pu. That isn't given as a value, since the f shell may be partly filled, and this calculation can't be relied on for which of its orbitals are filled.", "By Löwdin's projections, Rh's d orbitals hold 8.32 electrons, and dxy + dx²−y² − (dxz + dyz)/2 − dz² is −0.08, with z along the axis of Vzz. These counts move charge from anions to cations, so they compare only between sites with like neighbours, and to about 0.03 electron. A positive imbalance makes Vzz more positive, but uneven p orbitals, which aren't counted, often outweigh it.", "At Si, a coarser mesh of k-points may change the gradient by up to a quarter, or by 0.04 × 10²¹ V/m² where it is small."]}, "run_times": {"this_property": ["r²SCAN single point with electric field gradients, 2 runs (10 atoms, spin-polarised): 40 s (1,152 k-points) and 43 s (2,352 k-points) on 16 vCPUs (AMD EPYC).", "r²SCAN single point (10 atoms, 576 k-points, spin-polarised): 19 s on 16 vCPUs (AMD EPYC).", "Together these used 27 vCPU-minutes."]}}